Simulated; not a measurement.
{"formula": "Cu2C5NH4SCl", "space_group": "Pc", "property": "spin–orbit splittings at the band edges", "method": {"name": "r²SCAN with spin–orbit coupling", "program": "dft", "known_error": "In our tests on 11 semiconductors with no atom heavier than tellurium, r²SCAN's split-off energies were typically 5% under the measured ones (in Carrier and Wei, arXiv:cond-mat/0403409), while its gaps are usually too narrow, and its spin splittings have had only one test against measurement (Sakano et al., arXiv:1205.3005)."}, "notes": ["The bands, and so the gap, were made self-consistent with spin–orbit coupling, with no atom moved.", "Coordinates of k are in the reciprocal axes of the conventional cell.", "The remaining notes are on the crystal's structure and ground state.", "r²SCAN binds monovalent Cu in halides too weakly against divalent Cu and the metal, by 0.3 to 0.5 eV for each Cu atom in our tests against measurement. So it makes the real CuCl, CuBr and CuI unstable, and halides with less Cu too stable.", "r²SCAN puts Cu's and Ag's filled d levels too high, so such a compound's gap is typically 0.6 to 1.1 eV too narrow, and can close."], "structure": {"cell": {"a": 3.882, "b": 7.864, "c": 11.383, "beta": 93.38}, "sites": [["N", "2a", 0, 0.2399, 0], ["H", "2a", 0.1807, 0.3729, 0.3918], ["H", "2a", 0.217, 0.3178, 0.8479], ["H", "2a", 0.7166, 0.4919, 0.2127], ["H", "2a", 0.7776, 0.1915, 0.1576], ["Cu", "2a", 0.0265, 0.0065, 0.468], ["Cu", "2a", 0.4407, 0.1248, 0.6734], ["C", "2a", 0.0864, 0.466, 0.4523], ["C", "2a", 0.1075, 0.3621, 0.9281], ["C", "2a", 0.83, 0.4592, 0.131], ["C", "2a", 0.8628, 0.2908, 0.1001], ["C", "2a", 0.9465, 0.4146, 0.5568], ["S", "2a", 0.9274, 0.199, 0.6001], ["Cl", "2a", 0.4499, 0.0492, 0.3305]], "relaxed_in": "r²SCAN", "starting_structure": "a measured one from the Crystallography Open Database"}, "values": {"r²SCAN_gap_without_the_coupling_eV": 1.6, "r²SCAN_gap_with_the_coupling_eV": 1.58, "valence_top_at": "near k = (0, 0.31, 0)", "conduction_bottom_at": "zone-boundary point k = (0.5, 0.5, 0)", "valence_spin_splitting_meV": 12, "conduction_spin_splitting_meV": 0, "conduction_spin_splitting_coefficient_α_eV_Å": "under 0.05"}, "ground_state": {"method": "r²SCAN", "program": "dft", "energy_above_hull_meV_per_atom": 238, "magnetic_order": "none"}, "notes_on_the_results": {"notes": ["Without the coupling, neither edge is a threefold level that lies clear of the other bands, so no split-off energy is given.", "Spins at the valence edge: the band's two branches lie 12 meV apart. The edge lies 0.150 Å⁻¹ from the zone-boundary point k = (0, 0.5, 0), where time reversal makes them meet, and 16 meV higher than the band there. That is more than the splitting, so the edge has been moved by something else, and no linear coefficient describes it. Close to that point the band's branches part by 2αk, with α of 0.09 eV Å along [0 1 0], 0.07 roughly along [3 0 −2], and next to nothing at right angles to both, which doesn't count as the edge's.", "Spins at the conduction edge: the band's two branches lie within 1 meV of each other. Near the zone-boundary point k = (0.5, 0.5, 0) they have no splitting that is linear in k, or one with a coefficient under 0.05 eV Å. The fit gives about 0.022, which is too small to be resolved here."]}, "run_times": {"this_property": ["r²SCAN+SOC single point with band energies (28 atoms, 24 k-points, with a search for the band edges over many further k-points): 1.8 min on 16 vCPUs (AMD EPYC)."]}}